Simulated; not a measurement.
{"subject": "Diffusion of one Bi adatom on Co(10-10)", "series": ["Adatoms on Co(10-10), in which the adatom changes", "Bi adatoms on metals' hcp (10-10) faces, in which the substrate's metal changes"], "substrate": "The cell has Co₆₄ and one adatom, in 10.06 × 8.18 Å at 90°, and is 23.1 Å high. It was cut from the hcp crystal (a = 2.516 Å in RPBE, and r²SCAN+rVV10's c/a of 1.626), with close-packed rows along x, and its lowest 24 atoms are held. In RPBE the slab's moments of over 0.3 μB are all parallel. The clean slab was relaxed in each semilocal method, also from one random shake, which found nothing lower by over 0.02 eV. No other reconstruction was tried, whatever the real face does.", "method": {"RPBE": "Plane-wave PAW in the DFT code, with a cutoff of 420 eV (the middle of a smooth one), 3 × 4 k-points shifted off Γ, Gaussian smearing of 0.15 eV extrapolated to zero, and a dipole correction. Spin is collinear, with a free moment. Each site and saddle is converged to 0.03 eV/Å on DFT's own forces, and each saddle's DFT curvature along its path is negative or nearly zero, unless a doubt says otherwise. Forces had an SCF tolerance of 1e-6 eV an atom, which is looser than the default. Each energy had the default, and the program's search for lower electronic states. In a magnetic slab that search keeps the order of the slab's moments.", "r²SCAN+rVV10": "Converged in the same way at its own lattice constant (-2.1%), with a cutoff of 510 eV. RPBE's points didn't give its barriers, so it had a search of its own, from those paths.", "search": "The learned potential PET-OMat-S v1.0.0, corrected to this case's 72 RPBE points, proposed the structures. From 8 unlike places it found 1 site and traced 2 paths between sites, and 1 exchange with one surface atom, of which DFT followed the lowest if it came within about 0.6 eV of the hops. Every energy here is DFT's, but which sites a saddle joins, and the stability of each point in other directions, rest on that corrected potential. An exchange that DFT didn't follow can still end far below the adatom's lowest site.", "left_out": "The energies have no zero-point or thermal part, and no spin–orbit coupling. The cell is neutral, and the surface has no defects but those named."}, "known_errors": ["Against 87 measured barriers on flat faces, mostly of metals, r²SCAN+rVV10's median error is 26% (0.08 eV), more often too high than too low, which misses our mark of 20%. Between cases that share an adatom or a substrate and differ by over 0.1 eV, it has the right order in 169 of 186 pairs, with a mean error of 47% of the mean difference. The measurements have errors too, and those of different laboratories sometimes differ severalfold. On the 67 that all three have, the median errors are 25% in r²SCAN+rVV10, 26% in PBEsol and 19% in RPBE.", "Against 26 measured adsorption energies of metal atoms, nearly all on metals, r²SCAN+rVV10's median error is 26% (0.53 eV; always guessing the measured median gives 15%), and it binds too strongly in 21. That misses our mark of 10%.", "A harder search from other starts, begun on another potential, was made for 24 random cases of this sort. It changed none of 31 barriers by over 0.03 eV, and 2 more had a value in only one of the searches. Rearranged structures are only met by chance, and it met one over 0.1 eV below the usual search's lowest in 1 of those cases. In one its lowest site was 1.6 eV (20%) higher.", "In 15 random cases on flat metals, two more layers with a finer k-mesh and more vacuum changed barriers by a mean of 0.01 eV (2% of their mean size) and at most 0.03 eV, and adsorption energies by a mean of 0.04 eV (1% or less of their mean size) and at most 0.14 eV. In 1 case the larger cell gave no barrier. In one more the two cells' lowest sites were unlike structures, 2.8 eV apart.", "In 11 random cases on flat metals, a wider cell changed barriers by a mean of 0.01 eV (3% of their mean size) and at most 0.07 eV, and adsorption energies by a mean of 0.04 eV (1% of their mean size) and at most 0.11 eV. In one more the two cells' lowest sites were unlike structures, 1.1 eV apart."], "meanings": "An adsorption energy is from the clean slab and the free atom, and is negative where the atom binds. A barrier for hopping is the highest saddle on the lowest route that was found from the adatom's lowest site to a copy of it, less that site's energy. A structure counts as rearranged, and not as a site, if an atom of the slab has left its place, or if the adatom lies over 2 Å below where it would touch the slab from above (by covalent radii).", "doubts": ["Some of these results are doubtful; see the notes after them."], "energies_eV": {"barrier for hopping, in the easiest direction": {"RPBE": 0.16}, "barrier for hopping, in any other direction": {"RPBE": 0.868, "r²SCAN+rVV10": 0.979}, "adsorption energy": {"RPBE": -3.453, "r²SCAN+rVV10": -3.999}}, "not_found": ["r²SCAN+rVV10 has no barrier for hopping in the easiest direction, as it didn't converge on a saddle at the top of the path."], "rates_per_second": {"about": "At 25, 100, 250 and 400 °C, for crossing one copy of that saddle from the site that its barrier counts from, by transition-state theory with no tunnelling or recrossing. Every method takes RPBE's prefactors, which treat the adatom alone, on a held slab, as a quantum harmonic oscillator. The prefactors haven't been checked against measurements, and an error of 0.1 eV in a barrier changes a rate 49-fold at 25 °C and 5.6-fold at 400 °C.", "hopping, in the easiest direction": {"prefactor": "1.8e12, 1.8e12, 1.8e12, 1.8e12 (from vibrations of 1.1, 1.8 and 3.2 THz at the site, and 1.1 and 3.3 THz across the saddle)", "note": "The barrier is under 3 kT from 400 °C in RPBE. The motion is then no longer by separate hops, and the rate is only a scale.", "RPBE": "3.6e9, 1.2e10, 5.2e10, 1.1e11"}, "hopping, in any other direction": {"prefactor": "1.1e12, 1.1e12, 1.1e12, 1.1e12 (from vibrations of 1.1, 1.8 and 3.2 THz at the site, and 1.6 and 3.5 THz across the saddle)", "RPBE": "2.3e-3, 2.0e0, 4.7e3, 3.4e5", "r²SCAN+rVV10": "3.0e-5, 6.4e-2, 4.0e2, 5.0e4"}}, "routes_in_RPBE": {"barrier for hopping, in the easiest direction": "The route runs along the close-packed rows. On the corrected potential the route has 1 move, of 2.5 Å, and advances by (2.5, 0.0) Å.", "barrier for hopping, in any other direction": "The route runs across the close-packed rows. On the corrected potential the route has 1 move, of 4.1 Å, and advances by (0.0, -4.1) Å."}, "sites_and_saddles_in_RPBE": {"lowest site": {"place": "a long bridge, in the trough", "nearest_neighbours_A": "2 Co at 2.71, 1 Co at 2.72, 1 Co at 2.73", "height_over_the_clean_slab's_outermost_atom_A": 1.74, "most_displaced_atom_of_the_slab": "Co, by 0.05 Å", "adatom's_Bader_charge_e": 0.11, "adatom's_Hirshfeld_moment_muB_along_the_top_layer's": -0.14, "change_in_the_work_function_eV": -0.26, "atoms_around_the_adatom_A": "Bi 0.00 0.00 0.00; Co 0.00 -2.09 -1.74; Co 0.00 2.09 -1.74; Co 1.30 0.00 -2.39; Co -1.31 0.00 -2.39; Co 2.51 -2.04 -1.72; Co 2.51 2.04 -1.72; Co -2.52 2.04 -1.72; Co -2.52 -2.04 -1.72"}, "saddle of the hop in the easiest direction": {"energy_over_the_lowest_site_eV": 0.16, "place": "a hollow of the trough", "nearest_neighbours_A": "1 Co at 2.58, 4 Co at 2.94", "height_over_the_clean_slab's_outermost_atom_A": 1.78, "most_displaced_atom_of_the_slab": "Co, by 0.18 Å", "adatom's_Bader_charge_e": 0.08, "adatom's_Hirshfeld_moment_muB_along_the_top_layer's": -0.13, "change_in_the_work_function_eV": -0.22, "adatom's_rough_share_of_the_motion_along_the_path": 0.91, "atoms_around_the_adatom_A": "Bi 0.00 0.00 0.00; Co 0.00 0.00 -2.58; Co 1.25 -2.02 -1.73; Co -1.25 -2.02 -1.73; Co -1.25 2.02 -1.73; Co 1.25 2.02 -1.73; Co 2.52 0.00 -2.38; Co -2.52 0.00 -2.38"}, "saddle of the hop in another direction": {"energy_over_the_lowest_site_eV": 0.868, "place": "a short bridge, on a row", "nearest_neighbours_A": "2 Co at 2.54", "height_over_the_clean_slab's_outermost_atom_A": 2.16, "most_displaced_atom_of_the_slab": "Co, by 0.06 Å", "adatom's_Bader_charge_e": 0.14, "adatom's_Hirshfeld_moment_muB_along_the_top_layer's": -0.13, "change_in_the_work_function_eV": -0.28, "adatom's_rough_share_of_the_motion_along_the_path": 0.97, "atoms_around_the_adatom_A": "Bi 0.00 0.00 0.00; Co 1.31 0.00 -2.18; Co -1.31 0.00 -2.18; Co 0.00 2.04 -2.75; Co 0.00 -2.05 -2.75; Co 0.00 0.00 -4.26; Co 2.52 2.04 -2.79; Co -2.52 2.04 -2.79; Co -2.52 -2.05 -2.79; Co 2.52 -2.05 -2.79"}}, "in_the_other_searches": {"r²SCAN+rVV10": {"lowest site": {"place": "a long bridge, in the trough", "nearest_neighbours_A": "2 Co at 2.68, 2 Co at 2.70", "size_of_the_adatom's_moment_muB": 0.13}}}, "clean_surface": {"work_function_eV": {"RPBE": 4.54, "r²SCAN+rVV10": 4.82}, "top_layer's_d_band_centre_from_the_Fermi_level_eV": {"RPBE": {"Co": -1.37}}, "largest_Hirshfeld_moment_of_an_atom_muB": {"RPBE": 1.88, "r²SCAN+rVV10": 1.96}}, "free_atom": {"moment_muB": {"RPBE": 3.0, "r²SCAN+rVV10": 3.0}}, "notes_on_the_results": {"doubts": ["The search in RPBE ended with a site or path that DFT hadn't converged and that might change a barrier.", "For the lowest site, the program warned in r²SCAN+rVV10 that it couldn't confirm the electronic state as the lowest."]}, "run_times": ["r²SCAN+rVV10 relaxation of a bulk metal in the DFT code (2 atoms): 14 s on 8 vCPUs (AMD EPYC).", "r²SCAN+rVV10 relaxation of a clean slab (64 atoms): 392 s on 16 vCPUs (AMD EPYC).", "RPBE relaxation of a bulk metal in the DFT code (2 atoms): 13 s on 8 vCPUs (AMD EPYC).", "RPBE relaxation of a clean slab, 2 runs (64 atoms): 38 to 169 s each on 16 vCPUs (AMD EPYC).", "search for sites and paths on the learned potential PET-OMat-S v1.0.0 (65 atoms): 65 s on 8 vCPUs (Intel Xeon).", "RPBE single points that steer the search in the DFT code, 9 runs (65 atoms): 10 to 16 s each on one H100.", "search for sites and paths on the learned potential PET-OMat-S v1.0.0, corrected to the DFT points so far, 9 runs (65 atoms): 77 to 1,042 s each on 8 vCPUs (AMD EPYC, Intel Xeon).", "RPBE points that settle a minimum, and its search for lower states, in the DFT code, 3 runs (65 atoms): 32 to 59 s each on one H100.", "RPBE points that settle a saddle, and its search for lower states, in the DFT code, 6 runs (65 atoms): 35 to 123 s each on one H100.", "RPBE single point of a clean slab, with the search for lower states, in the DFT code (64 atoms): 175 s on 16 vCPUs (AMD EPYC).", "RPBE states of a free atom in the DFT code (1 atoms): 14 s on 8 vCPUs (AMD EPYC).", "RPBE single points for the adatom's vibrations in the DFT code, 3 runs (65 atoms): 26 to 35 s each on one H100.", "r²SCAN+rVV10 single point of a clean slab, with the search for lower states, in the DFT code (64 atoms): 408 s on 16 vCPUs (AMD EPYC).", "r²SCAN+rVV10 states of a free atom in the DFT code (1 atoms): 66 s on 8 vCPUs (AMD EPYC).", "r²SCAN+rVV10 points that settle a saddle, and its search for lower states, in the DFT code, 7 runs (65 atoms): 40 to 153 s each on one H100.", "r²SCAN+rVV10 points that settle a minimum, and its search for lower states, in the DFT code (65 atoms): 43 s on one H100.", "r²SCAN+rVV10 single points that steer the search in the DFT code (65 atoms): 17 s on one H100."]}